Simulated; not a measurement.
{"formula": "YMgAlSe4", "space_group": "Imma", "property": "point defect", "of": {"defect": "interstitial H"}, "method": {"name": "HSE06 supercell at one k-point, with the atoms held where r²SCAN+rVV10 left them after a search in PBEsol, and corrected for its size", "program": "VASP 6.6.1, with our DFT code for the band gap and the permittivities, and pydefect 0.10.1 for the correction", "known_error": "Hydrogen's levels were 0.09 eV from measured ones on average in eight semiconductors."}, "notes": ["Charges from +1 to −1 were calculated, in a supercell of 56 atoms whose images lie 11.1 Å apart. There, at one mean-value k-point, away from Γ, VASP relaxed twelve defect structures with PBEsol, and then, with r²SCAN+rVV10, the best at each charge that the defect held. A relaxation stops, often at its first step in the second functional, once it is predicted to gain under 4 meV more in the first or 8 meV in the second, and that gain is counted. One that runs out of steps may have up to 50 meV left. The size correction (after Kumagai and Oba) uses a static permittivity of 11.8 to 13.5 by axis.", "Only its likeliest places were calculated, so a lower one may have been missed. Only the nearest neighbours are listed, so longer bonds may be left out."], "caution": "Some of these results are doubtful; see the notes after them.", "structure": {"cell": {"a": 7.867, "b": 7.874, "c": 11.121}, "sites": [["Y", "4c", 0.25, 0.25, 0.25], ["Mg", "4a", 0, 0, 0], ["Al", "4e", 0, 0.25, 0.619], ["Se", "8h", 0, 0.0065, 0.7524], ["Se", "8i", 0.2408, 0.25, 0.9963]], "relaxed_in": "r²SCAN+rVV10", "starting_structure": "a calculated one from the Alexandria database"}, "values": {"host_band_gap_eV": 1.4, "stable_charges": [1, -1], "further_charges_may_be_stable": true, "transition_levels": [{"charges": "+1/-1", "above_valence_band_eV": 1.31, "below_conduction_band_eV": 0.09}]}, "ground_state": {"method": "r²SCAN+rVV10", "program": "our DFT code", "energy_above_hull_meV_per_atom": 58, "magnetic_order": "none"}, "notes_on_the_results": {"notes": ["VASP then ran HSE06 on two of the defect's structures and on the perfect cell, with the atoms held. Those are the states that were stable in r²SCAN or might become so, and the hybrid hasn't tested any other charge. The valence-band top is the perfect cell's highest level, moved by r²SCAN's step from its k-point to the true top, and the gap of 1.4 eV is HSE06's by our DFT code.", "As the Fermi level rises through the gap, the defect's charge goes from +1 to −1. (+1/−1) lies 1.31 eV above the valence-band top and 0.09 eV below the conduction-band bottom. It takes more than one electron at once, but there the charge 0 lies 0.07 eV higher by a hydrogen-like estimate, so near that a negative U isn't shown.", "Counting from the valence-band top, the study from r²SCAN+rVV10's energies, in the same gap, has (+1/−1) at 1.26 eV.", "At a charge of +1, it has 1 Se at 1.49 Å. At a charge of −1, it has 2 Y at 2.10 Å, 2 Mg at 2.30 to 2.43 Å and 1 Se at 2.53 Å.", "The level (+1/−1) lies so near the conduction-band bottom that the charge −1 may not be stable.", "The remaining notes are on the crystal's structure and ground state.", "At its size, the gap in r²SCAN+rVV10 is typically 20 to 40% too narrow, by our tests, and can be under half the real one."]}, "run_times": {"this_property": ["Our DFT code, r²SCAN single point, 2 runs (14 atoms): 8 s (3×3×3 k-mesh) and 18 s (5×5×5 k-mesh) on 4 vCPUs (AMD EPYC).", "Our DFT code, r²SCAN single point with band energies (14 atoms, 3×3×3 k-mesh, bands at 47 k-points): 10 s on 16 vCPUs (AMD EPYC).", "Our DFT code, r²SCAN single point with band energies, 2 runs (14 atoms): 11 s (3×3×3 k-mesh, bands at 5 k-points) and 13 s (4×4×4 k-mesh, bands at 4 k-points) on 4 vCPUs.", "Our DFT code, HSE06 single point (14 atoms, 48 k-points): 2.2 min on 16 vCPUs (Intel Xeon).", "Our DFT code, r²SCAN DFPT Γ-point phonons, permittivity and Born charges with their ground state (14 atoms, 72 k-points, further k-points of its own for the field's response): 60 s on 16 vCPUs (AMD EPYC).", "pydefect, finite-size charge corrections, 14 runs: 2 to 4 s each on 4 vCPUs, summing to 32 s.", "Its runs, timed or not, include those on the perfect crystal, and the semilocal search for the defect's structures."]}}